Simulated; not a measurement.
{"formula": "MoSeS", "space_group": "P6_3mc", "property": "point defect", "of": {"defect": "Se on S's site"}, "method": {"name": "r²SCAN+rVV10 supercell at one k-point, searched from several starting structures in PBEsol, corrected for its size, and set against HSE06's band edges", "program": "VASP 6.6.1, with our DFT code for the band edges and the permittivity, and pydefect 0.10.1 for the correction", "known_error": "This sort of defect wasn't checked systematically, but donors' levels deeper than 0.1 eV were 0.4 eV from measured ones on average, and anion vacancies' 0.6 eV; formation energies were 0.5 eV off for Schottky and Frenkel pairs, nearly all in halides, and a like calculation of neutral oxygen vacancies was 0.8 eV off."}, "notes": ["Charges from +2 to −2 were calculated, in a supercell of 54 atoms whose images lie 9.7 Å apart. There, at one mean-value k-point, away from Γ, VASP relaxed 13 defect structures with PBEsol, and then, with r²SCAN+rVV10, the best at each charge that the defect held. A relaxation stops, often at its first step in the second functional, once it is predicted to gain under 4 meV more in the first or 8 meV in the second, and that gain is counted. One that runs out of steps may have up to 50 meV left. The size correction (after Kumagai and Oba) uses a static permittivity of 6.4 to 15.8 by axis.", "An electron that might trap itself beside it wasn't sought. Only the nearest neighbours are listed, so longer bonds may be left out."], "caution": "The crystal's structure or ground state is in some doubt; see the notes after the results.", "values": {"host_band_gap_eV": 1.36, "stable_charges": [0], "transition_levels": [], "formation_energy_with_fermi_level_at_valence_band_top_eV": {"0": -0.03}, "formation_energy_with_fermi_level_in_mid_gap_eV": -0.03, "growth_for_these_energies": {"favours_the_defect": "most", "chemical_potentials_from_elements_at_0_K_eV": {"Se": 0.0, "S": -0.35}, "in_equilibrium_with": ["the phases into which the crystal would decompose, in its place", "solid Mo₃Se₄S₂ from our own calculations"]}}, "structure": {"cell": {"a": 3.238, "c": 12.733}, "sites": [["Mo", "2b", "1/3", "2/3", 0], ["Se", "2b", "1/3", "2/3", 0.367], ["S", "2b", "1/3", "2/3", 0.6195]], "relaxed_in": "r²SCAN+rVV10", "starting_structure": "a calculated one from the Open Quantum Materials Database"}, "ground_state": {"method": "r²SCAN+rVV10", "program": "our DFT code", "energy_above_hull_meV_per_atom": 6, "magnetic_order": "none"}, "notes_on_the_results": {"notes": ["Aligned by the mean electrostatic potential, HSE06's valence-band top lies 0.24 eV below r²SCAN+rVV10's, and its conduction-band bottom 0.19 eV above r²SCAN+rVV10's, whose gap is 0.93 eV with the supercell's settings. Unless it is said below, a deep level stays put while those edges move, so its depth changes by that edge's shift.", "The defect is neutral at every Fermi level, with no level in the gap.", "At a charge of 0, it has 3 Mo at 2.53 Å, where S had 3 Mo at 2.41 Å.", "These energies put the crystal 6 meV per atom above its competing phases of other formulas, which is within the functional's error, so it is taken as level with them, which narrows the chemical potentials' range or fixes them.", "When neutral it costs about nothing, so it mixes freely with the host.", "The remaining notes are on the crystal's structure and ground state.", "At its size, the gap in r²SCAN+rVV10 is typically 20 to 40% too narrow, by our tests, and can be under half the real one."]}, "run_times": {"this_property": ["Our DFT code, r²SCAN single point, 2 runs (6 atoms): 5 s (98 k-points) and 7 s (432 k-points) on 4 vCPUs (AMD EPYC).", "Our DFT code, r²SCAN single point with band energies, 4 runs (6 atoms): from 6 s (243 k-points, bands at 4 k-points) to 13 s (300 k-points, bands at 124 k-points) on 4 vCPUs (AMD EPYC), summing to 35 s.", "Our DFT code, HSE06 single point with band energies (6 atoms, 243 k-points, bands at 1 k-point): 30 s on 16 vCPUs (AMD EPYC).", "Our DFT code, HSE06 single point (6 atoms, 243 k-points): 23 s on 16 vCPUs (AMD EPYC).", "Our DFT code, r²SCAN DFPT Γ-point phonons, permittivity and Born charges with their ground state (6 atoms, 243 k-points, further k-points of its own for the field's response): 23 s on 16 vCPUs (AMD EPYC).", "pydefect, finite-size charge corrections, 12 runs: 2 to 3 s each on 4 vCPUs, summing to 27 s.", "Its runs, timed or not, include those on the perfect crystal, and any on an element, but not those behind its hull of competing phases."]}}